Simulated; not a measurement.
{"step": "MoHCp(CO)3* → MoH(CO)3* + (Cp)*", "covered_by": "NH*, 16 in the cell, or 9.1 a nm²", "abbreviations": {"Cp": "cyclopentadienyl, C5H5"}, "face": "Mo(110)", "about": "Part of a network of reactions for the thermal atomic layer deposition of Mo on itself. The slab was cut from the crystal at rev-vdW-DF2's lattice (a = 3.149 Å), and is 6.7 Å thick, with its lowest 50% of atoms held. In rev-vdW-DF2's tests of this slab with Cl, CO and an adatom, a finer k-mesh than the energies' moved an energy of adsorption by up to 0.03 eV (1.5%), a wider cell (where the site was the same) by 0.02 eV (0.8%), and more held layers by 0.02 eV (0.9%), where the percentages are of those energies' mean size. ", "method": "Plane-wave PAW DFT in our DFT code. rev-vdW-DF2 made the structures and vibrations, from starts that learned potentials proposed, and r²SCAN+rVV10, optB88-vdW and RPBE are single points on those structures. optB88-vdW is close kin to rev-vdW-DF2, so their agreement shows little. RPBE has no dispersion, so it binds large fragments too weakly, to the slab and to each other. A star marks what is adsorbed. Energies are electronic, with no zero-point energy unless they say so. PET-MAD ran with D3 dispersion. The slab is Mo100, with its lowest 50 atoms held, in a cell of 1.75 nm² by 25 Å, with a dipole correction. Its k-mesh is 2×2 shifted for structures and 3×3 for energies, which are extrapolated from a Gaussian smearing of 0.2 eV. Each energy had a search for lower electronic states. rev-vdW-DF2's also tested for a magnet, and the other methods have spin only where it found one. In a bond or a structure the slab's atoms are marked (s) and the layer's (l), and z is from the slab's highest atom under the layer alone. Atoms count as bonded within 1.22 times the sum of their covalent radii plus 0.1 Å, and hollows of different stacking aren't told apart. Wavenumbers are with the slab held still, so by the reduced mass the stretch of a bond to one of its atoms is too low, by up to about half where that atom is much the lighter. The layer is held still too, so the stretch of a heavy atom's bond to one of its light atoms can be several times too low. The layer's copies are spectators, and whatever the equation names is added to them. Every structure has that same count, which stay whole on the slab but are arranged anew, and its energy is taken against the layer alone, as its own search arranged it, which needn't be the lowest way. What is added can squeeze the spectators into the rest of a small cell, which can cost more than on a wide face at this coverage. Only a metal atom that is added, bare or in a complex, may bond to spectators, and not if one of its ligands is their like. Any other bond to one counts as another species, and so as another step. Whether such a layer would form, or last at a process's temperature, isn't tested here. Each reactant and product is at its lowest found, in a cell of its own with the whole layer. But MoHCp(CO)3* was sought by landing the free molecule, so a lower form may lie behind a barrier. A path may pass through such a form, and the values still count from the given one.", "the_layer_alone_in_rev-vdW-DF2": {"copies_by_their_bonds": {"N to 3 Mo": 11, "N to 4 Mo": 5}}, "search": "The learned potential PET-MAD began 64 scans, and refined the lowest. Another search began from a low pose of MoHCp(CO)3* that DFT had relaxed. DFT tried only the lowest few paths, and a lower one may exist. Moves between sites, of the spectators too, are taken to be faster than the step.", "known_errors": ["Against 15 barriers of small molecules on Ru, Rh, Ir and NiAl, derived from measurements (three are those of functionals that match molecular beams, one of them RPBE), the mean absolute error was 0.41 eV (46% of the mean size) in rev-vdW-DF2, 0.50 (55%) in r²SCAN+rVV10, 0.35 (39%) in optB88-vdW and 0.16 (18%) in RPBE. On average rev-vdW-DF2 put the 7 from the gas 0.56 eV (77%) too low, the 5 splittings on the surface 0.29 eV (31%) too low and the 3 recombinations 0.28 eV (22%) too high. In rev-vdW-DF2, 29 differences between them of over 0.2 eV (0.87 on average) were 58% off, and 86% had the right sign. So rev-vdW-DF2 missed our pass mark (0.2 eV and 25%, with differences under 50% off and 85% right in sign). RPBE met it. Trends between faces are barely tested. No measured case had a halogen, a precursor or a large ligand, or was on Mo or a silicide.", "In all 26 whole reactions that were checked against tabulated enthalpies (of metal halides, carbonyls and RuO₄), all four methods put the way from the gaseous precursor to the film too far uphill, by a mean 1.6 to 1.9 eV a molecule (47% to 57% of the mean size). Their spread doesn't show this error, and how it's shared among the steps is unknown.", "That check is of clean faces. Among spectators only two values were checked, water's binding among O on Ru and CO's barrier to burning among O on Rh (with 0.44 of a layer, against the measured 0.5), and the mean absolute error was 0.18 eV (20% of the mean size) in rev-vdW-DF2, 0.33 (37%) in r²SCAN+rVV10, 0.18 (21%) in optB88-vdW and 0.27 (30%) in RPBE. These are too few for a pass.", "A lower arrangement may exist. A fragment that is no step's reactant has seldom had such a start.", "Of 161 random states and tops on covered faces, a search twice as long from another seed found one lower by over 0.1 eV for 29 (18%), by 1.12 eV at most, and only a higher one for 25. It found one for 1 of the 2 that had none.", "In 14 random cases with no spin in the narrower cells, VASP's r²SCAN+rVV10 gave the saddles' heights over their two ends within 0.008 eV of this program's on average (1.0% of their mean size), and 0.04 eV at worst."], "outcome": "On the lowest proposed path DFT couldn't converge this step's saddle, so the barrier is only an estimate, which may be too high or too low. The top is no stationary point: DFT relaxed it with its reacting coordinates held where PET-MAD's path was highest, and with springs on any other bond within the adsorbate that was about to part. Its distances from the slab were held too, as a first relaxation slid away from that point or was otherwise unsound. ", "entrance": "PET-MAD pressed the molecule through the layer onto the slab and lifted it off in several ways, and DFT relaxed only the highest point of the lowest one or two, with the height of its centre held and springs that keep its bonds from stretching far, which can raise it. A point whose layer then moved by over 0.8 Å is passed over, so the easiest way in may be lower. It lay 3.5 Å from the slab, and at -0.32 eV against the free molecule in rev-vdW-DF2. So no clear barrier over the gas was seen, but the potential may hide one further in. The layer moved by up to 0.5 Å in that relaxation, so a point further in may lie higher.", "in_rev-vdW-DF2": {"apart": {"MoHCp(CO)3*": "Mo to 4 Mo; C to 3 Mo (×3); O to 1 Mo (×3); H to 2 Mo"}, "at_the_top": {"bonds_to_the_slab_Å": {"Mo1–Mo(s)": [2.54, 2.62, 2.87, 3.06], "C12–Mo(s)": [2.16, 2.16, 2.5], "O13–Mo(s)": [2.19, 2.2], "C14–Mo(s)": [2.16, 2.21, 2.47], "O15–Mo(s)": [2.28, 2.31, 2.43], "C16–Mo(s)": [2.17, 2.21, 2.34], "O17–Mo(s)": [2.18, 2.38]}, "own_bonds_Å": {"C2–C4": 1.41, "C4–C6": 1.42, "C6–C8": 1.42, "C2–C10": 1.42, "C8–C10": 1.41, "Mo1–C12": 2.2, "C12–O13": 1.35, "Mo1–C14": 2.07, "C14–O15": 1.35, "Mo1–C16": 2.06, "C16–O17": 1.33, "Mo1–H18": 1.77}, "bader_charge_e": -3.69, "bader_charges_e": {"Mo1": 1.04, "C2": -0.08, "C4": -0.09, "C6": -0.1, "C8": -0.1, "C10": -0.09, "C12": -0.18, "O13": -1.08, "C14": -0.2, "O15": -1.08, "C16": -0.18, "O17": -1.07}, "work_function_eV": {"the_layer_alone": 3.08, "with_it": 4.51}, "wavenumbers_cm-1": "7 19 25 98 121 127 133 147 175 204 213 244 276 297 315 328 354 357 378 393 414 455 497 517 537 584 588 592 673 678 685 692 699 805 826 938 947 989 994 1044 1066 1121 1126 1203 1209 1238 1410 1421 1661 3073 3079 3094 3096 3112", "to_the_nearest_spectators_Å": ["C8–H(l) 2.21", "H9–H(l) 2.44", "C4–H(l) 2.53"]}}, "notes": ["The clean face's top is no saddle."], "doubts": ["Some of these results are doubtful; see the notes after them."], "notes_on_the_results": {"doubts": ["In rev-vdW-DF2 1 of 6 starts of MoHCp(CO)3* didn't stay as they were. The lowest of those became MoHCp(CO)2* + CO*, 0.17 eV below the given state, which may be short-lived.", "On PET-MAD 12 of 56 starts of MoHCp(CO)3* broke up, so it may split where it reaches the slab, as most of those starts put it in a ready hole in the layer. Its state is only the lowest that stayed whole.", "In rev-vdW-DF2 1 of 4 starts of MoHCp(CO)3* on the clean face didn't stay as they were. The lowest of those became MoCp(CO)3* + H*, 1.11 eV below the given state, which may be short-lived.", "On PET-MAD 49 of 112 starts of MoHCp(CO)3* on the clean face broke up, so it may split as it lands. Its state is only the lowest that stayed whole."]}, "run_times": ["a search for a fragment's layers with the learned potential PET-MAD (158 atoms): 1,638 s on 16 vCPUs (AMD EPYC).", "anneals by molecular dynamics, and relaxations with a learned potential, and not DFT (132 atoms): 91 s on one shared H100.", "relaxations with a learned potential, and not DFT (132 atoms): 2 s on one shared H100.", "rev-vdW-DF2 relaxation of a slab in our DFT code, 4 runs (132 atoms): 108 to 165 s each on 16 vCPUs (AMD EPYC).", "rev-vdW-DF2 single point on a slab in our DFT code, with a search for lower electronic states, 3 runs (132 atoms): 90 to 723 s each on 16 vCPUs (AMD EPYC).", "a search for a fragment's poses with the learned potential PET-MAD (118 atoms): 1,747 s on 16 vCPUs (AMD EPYC).", "a search for a step's saddles with the learned potential PET-MAD, 3 runs (118 to 150 atoms): 4,676 to 5,896 s each on 16 vCPUs (AMD EPYC, Intel Xeon).", "a search for a fragment's poses among spectators with the learned potential PET-MAD (150 atoms): 2,312 s on 16 vCPUs (Intel Xeon).", "rev-vdW-DF2 search for a saddle and its ends in our DFT code, with the learned potential PET-MAD choosing the steps, 2 runs (150 atoms): 6,826 to 10,972 s each on 16 vCPUs (Intel Xeon).", "r²SCAN+rVV10 single point on a slab in our DFT code, with a search for lower electronic states, 2 runs (132 to 150 atoms): 417 to 503 s each on 16 vCPUs (AMD EPYC).", "optB88-vdW single point on a slab in our DFT code, with a search for lower electronic states, 2 runs (132 to 150 atoms): 158 to 181 s each on 16 vCPUs (AMD EPYC).", "RPBE single point on a slab in our DFT code, with a search for lower electronic states, 2 runs (132 to 150 atoms): 97 to 142 s each on 16 vCPUs (AMD EPYC).", "rev-vdW-DF2 relaxation of a held top in our DFT code, with the learned potential PET-MAD choosing the steps, 2 runs (150 atoms): 290 to 800 s each on 16 vCPUs (Intel Xeon).", "a run of our DFT code that needed more memory (150 atoms): 772 s on 16 vCPUs (Intel Xeon).", "rev-vdW-DF2 single point on a slab in our DFT code, with a search for lower electronic states (150 atoms): 317 s on 32 vCPUs (AMD EPYC).", "rev-vdW-DF2 force constants of an adsorbate by finite differences in our DFT code, 3 runs (150 atoms): 1,362 to 3,311 s each on 16 vCPUs (AMD EPYC, Intel Xeon)."]}